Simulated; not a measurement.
{"formula": "CsC2N5", "space_group": "C2/c", "property": "point defect", "of": {"defect": "N vacancy", "site": ["N", "8f", 0.147, 0.4894, 0.7937]}, "method": {"name": "r²SCAN supercell at one k-point, searched from several starting structures in PBEsol, corrected for its size, and set against HSE06's band edges", "program": "VASP 6.6.1, with our DFT code for the band edges and the permittivity, and pydefect 0.10.1 for the correction", "known_error": "Seven anion vacancies' levels were 0.6 eV from measured ones on average; formation energies were 0.5 eV off for Schottky and Frenkel pairs, nearly all in halides, and a like calculation of neutral oxygen vacancies was 0.8 eV off."}, "notes": ["The remaining notes are on the crystal's structure and ground state.", "The gap in r²SCAN is typically 20 to 30% too narrow, by our tests."], "caution": "Some of these results are doubtful; see the notes after them.", "structure": {"cell": {"a": 8.424, "b": 11.095, "c": 6.908, "beta": 120.76}, "sites": [["Cs", "4e", 0, 0.1122, 0.25], ["C", "4e", 0, 0.5779, 0.25], ["C", "4e", 0, 0.7052, 0.25], ["N", "4e", 0, 0.8095, 0.25], ["N", "8f", 0.0871, 0.3981, 0.2758], ["N", "8f", 0.147, 0.4894, 0.7937]], "relaxed_in": "r²SCAN", "starting_structure": "a measured one from the Crystallography Open Database"}, "values": {"stable_charges": null, "transition_levels": null, "formation_energy_with_fermi_level_at_valence_band_top_eV": null, "formation_energy_with_fermi_level_in_mid_gap_eV": null}, "ground_state": {"method": "r²SCAN", "program": "our DFT code", "energy_above_hull_meV_per_atom": 246, "magnetic_order": "none"}, "notes_on_the_results": {"notes": ["Charges from +3 to −1 were calculated, in a supercell of 64 atoms whose images lie 11.1 Å apart. There, at one mean-value k-point, away from Γ, VASP relaxed 16 defect structures with PBEsol, and then, with r²SCAN, the best at each charge that the defect held. A relaxation stops, often at its first step in the second functional, once it is predicted to gain under 4 meV more in the first or 8 meV in the second, and that gain is counted. One that runs out of steps may have up to 50 meV left. The size correction (after Kumagai and Oba) uses a static permittivity of 4.1 to 4.9 by axis. Of three sites it is on the one that is lowest at a charge of +1, by 0.01 and 1.54 eV in PBEsol. Its other charges were started only there, and on another site its levels may differ.", "The band edges are HSE06's, by our DFT code, 5.6 eV apart. Aligned by the mean electrostatic potential, HSE06's valence-band top lies 0.42 eV below r²SCAN's, and its conduction-band bottom 0.47 eV above r²SCAN's, whose gap is 4.71 eV with the supercell's settings. Unless it is said below, a deep level stays put while those edges move, so its depth changes by that edge's shift.", "The defect's levels aren't settled, since at a charge of +2 a run didn't finish or didn't settle, and at a charge of +3 the whole cell rearranged. Started from the same rearrangement, the perfect supercell gains nothing that matters in PBEsol, so the rearrangement is the defect's own, and reaches too far for this cell.", "The study goes on without counting those runs of the defect, so none of the numbers below is settled. That leaves no calculated state at a charge of +3 and +2, though one there may be stable. It may lie far lower, so any formation energy below may be far too high, and any charge beyond those that were calculated is a guess. As the Fermi level rises through the gap, the defect's charge goes from +1 to 0, then −1. (+1/0) lies 1.51 eV above the valence-band top and 4.09 eV below the conduction-band bottom. (0/−1) lies 3.95 eV above the valence-band top and 1.64 eV below the conduction-band bottom.", "At a charge of +1, one N atom nearby moves 1.4 Å, into the empty site (so that the vacancy is then on that atom's site), and then has 1 N at 1.26 Å and 1 C at 1.49 Å, while one other N atom moves 1.0 Å towards the site. At a charge of 0, with one unpaired electron and 85% of the atoms' spin on two N and one C, one N atom nearby moves 1.2 Å, into the empty site (so that the vacancy is then on that atom's site), and then has 1 C at 1.35 Å and 1 N at 1.47 Å, while one other N atom moves 0.6 Å towards the site. At a charge of −1, one N atom nearby moves 1.0 Å, into the empty site (so that the vacancy is then on that atom's site), and then has 1 N at 1.39 Å and 1 C at 1.40 Å, while one other N atom moves 0.6 Å towards the site.", "Formation energy, not settled: 2.96 eV with the Fermi level in mid-gap (1.46 eV at the valence-band top and 1.32 eV at the conduction-band bottom), with a chemical potential, counted from the element at 0 K, of 0.00 eV for N. By these energies the crystal can't form from N₂ at 1000 K and 1 bar (−1.03 eV for N), so, of the growths that its competing phases allow, the one that needs the least of that gas is taken, whether or not it is the best. These energies put the crystal 242 meV per atom above its competing phases of other formulas, so it is taken as level with them, which narrows the chemical potentials' range or fixes them.", "At a charge of −1 the defect can capture a hole from the valence-band top, which frees 3.95 eV. Its luminescence isn't settled, since its levels aren't, so these numbers are only for information. The atoms then move, by 5.7 amu^½ Å in mass-weighted distance, and give 0.68 eV to phonons, so the emission peaks at 3.27 eV. Of that relaxation, 0.37 eV is the correction for the cell's size, mostly for the ions' polarisation beyond it. The motion and its forces are only those within the cell. By the forces that set off that motion, the phonons' mean energy is 97 meV, and so the Huang–Rhys factor is 7.0. That makes the band 0.61 eV wide at half its height in the cold, and 0.62 eV at 300 K. The two states' parabolas cross 4.0 eV up, which is the classical barrier to capture without light. Any error in HSE06's gap passes into these energies.", "At a charge of +3 and +2 at least one starting structure didn't settle, or rearranged the whole cell, and is left out.", "These further numbers aren't settled. A state at a charge of +3 isn't counted, since the whole cell rearranged. If it is counted, then by r²SCAN's own states, at +3, +1, 0 and −1, (+3/+1) lies 1.04 eV above the valence-band top.", "At a charge of +1, 0 and −1 the vacancy has moved from the site that is named to a neighbouring one, which may be of another kind. Only the nearest neighbours are listed, so longer bonds may be left out."]}, "run_times": {"this_property": ["Our DFT code, r²SCAN single point (16 atoms, 36 k-points): 8 s on 4 vCPUs (Intel Xeon 6975P-C).", "Our DFT code, HSE06 single point (16 atoms, 3×3×3 k-mesh): 25 s on 16 vCPUs (Intel Xeon).", "Our DFT code, r²SCAN single point with band energies (16 atoms, 80 k-points, bands at 4 k-points): 10 s on 4 vCPUs (AMD EPYC).", "Our DFT code, r²SCAN DFPT Γ-point phonons, permittivity and Born charges with their ground state (16 atoms, 36 k-points, further k-points of its own for the field's response): 25 s on 16 vCPUs (AMD EPYC).", "pydefect, finite-size charge corrections, 19 runs: 2 to 3 s each on 4 vCPUs, summing to 42 s.", "Its runs, timed or not, include those on the perfect crystal, and any on an element, but not those behind its hull of competing phases."]}}